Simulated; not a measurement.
{"formula": "Cu2Au12Zn5", "space_group": "C2/m", "property": "Mössbauer parameters", "of": {"nucleus": "197Au"}, "method": {"name": "r²SCAN", "program": "dft", "known_error": "Those of linear gold(I) were 11 to 38% too small, and those of square-planar gold(III) up to 1.9 mm/s off, most of all where the measured one is near zero."}, "notes": ["Spin–orbit coupling is left out, which can move the gradients at and beside Au. In our tests it moved some heavy elements' by next to nothing, and Bi's in Bi₂Se₃ by over half.", "Where the asymmetry is near 1, the signs and Vzz's axis say little."], "caution": "Some of these results are doubtful; see the notes after them.", "structure": {"cell": {"a": 12.964, "b": 7.304, "c": 6.74, "beta": 98.6}, "sites": [["Cu", "4g", 0, 0.1968, 0], ["Au", "4i", 0.1328, 0, 0.8459], ["Au", "4i", 0.4589, 0, 0.7854], ["Au", "8j", 0.1077, 0.3005, 0.5811], ["Au", "8j", 0.187, 0.2004, 0.2046], ["Zn", "2c", 0, 0, 0.5], ["Zn", "4i", 0.2424, 0, 0.5531], ["Zn", "4i", 0.336, 0, 0.0636]], "relaxed_in": "r²SCAN", "starting_structure": "a calculated one from the Alexandria database"}, "values": {"sites": {"Au1": {"isomer_shift_mm_per_s": null, "quadrupole_splitting_mm_per_s": 1.92, "Vzz_1e21_V_per_m2": 15.7, "asymmetry": 0.98}, "Au2": {"isomer_shift_mm_per_s": null, "quadrupole_splitting_mm_per_s": 0.55, "Vzz_1e21_V_per_m2": 5.1, "asymmetry": 0.28, "Vzz_axis": "at 52° to its shortest bond (to Zn)"}, "Au3": {"isomer_shift_mm_per_s": null, "quadrupole_splitting_mm_per_s": -0.84, "Vzz_1e21_V_per_m2": -6.9, "asymmetry": 0.96, "Vzz_axis": "at 67° to its shortest bond (to Zn)"}, "Au4": {"isomer_shift_mm_per_s": null, "quadrupole_splitting_mm_per_s": 1.57, "Vzz_1e21_V_per_m2": 14.7, "asymmetry": 0.21, "Vzz_axis": "at 82° to its shortest bond (to Cu)"}}}, "ground_state": {"method": "r²SCAN", "program": "dft", "energy_above_hull_meV_per_atom": 47, "magnetic_order": "none"}, "notes_on_the_results": {"notes": ["The parameters are for atoms at rest. Velocities are for the γ ray of 77.3 keV. The splitting has the sign of eQVzz, for the ground level's tabulated quadrupole moment Q of +547 mb (Stone, IAEA, INDC(NDS)-0833, 2021). A site's number counts its element's sites in the structure's order.", "At Au1 the isomer shift comes out as +1.87 mm/s.", "At Au1 the asymmetry is so near 1 that the quadrupole splitting and Vzz have no sign.", "At Au2 the isomer shift comes out as +0.88 mm/s.", "At Au2, a coarser mesh of k-points changes the quadrupole splitting by 0.05 mm/s.", "At Au3 the isomer shift comes out as +1.09 mm/s.", "At Au3, a coarser mesh of k-points changes the quadrupole splitting by 0.06 mm/s.", "At Au4 the isomer shift comes out as +1.48 mm/s.", "By Löwdin's projections in the DFT code, Au1's d orbitals hold 9.78 electrons, and dxy + dx²−y² − (dxz + dyz)/2 − dz² is −0.02, with z along the axis of Vzz; Au3's d orbitals hold 9.77 electrons, and dxy + dx²−y² − (dxz + dyz)/2 − dz² is 0.00, with z along the axis of Vzz; Au4's d orbitals hold 9.78 electrons, and dxy + dx²−y² − (dxz + dyz)/2 − dz² is −0.04, with z along the axis of Vzz. These counts move charge from anions to cations, so they compare only between sites with like neighbours, and to about 0.03 electron. A positive imbalance makes Vzz more positive, but uneven p orbitals, which aren't counted, often outweigh it.", "The isomer shift is against a source in Pt, from the density at the nucleus by a straight line that is fitted to the measured shifts of 12 sites. It misses those by nearly a fifth of their range, so the shift isn't given as a value."]}, "run_times": {"this_property": ["r²SCAN single point with electric field gradients (19 atoms, 640 k-points): 75 s on 16 vCPUs (Intel Xeon).", "r²SCAN single point with electric field gradients on a coarser k-mesh as a check (19 atoms, 336 k-points): 62 s on 16 vCPUs (Intel Xeon).", "r²SCAN single point (19 atoms, 336 k-points): 1.7 min on 16 vCPUs (Intel Xeon).", "Together these used 64 vCPU-minutes."]}}